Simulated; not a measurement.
{"formula": "AlSb", "crystal": "AlSb", "space_group": "F-43m", "property": "how much a point defect lowers the lattice thermal conductivity", "of": {"defect": "H on Sb's site", "site": "4c (0.25, 0.25, 0.25)", "charge": 0, "unpaired_electrons": 0, "guest's_distance_from_that_site_in_r²SCAN_Å": 1.16, "masses_amu": {"H": 1.0, "Sb": 121.8}, "1e20_per_cm3_as_percent_of_the_atoms": 0.3}, "series": ["Defects on Sb's site in AlSb, at a charge of 0, as scatterers of heat", "H on Sb's site in AlSb, at each charge, as a scatterer of heat", "H on Sb's site in different crystals, at a charge of 0, as a scatterer of heat"], "method": {"programs": "VASP 6.6.1 for the forces, phono3py 4.13 for three-phonon scattering and the Boltzmann equation, FourPhonon 1.3 for four-phonon scattering, and our own scripts for the sum over the three lowest branches, isotope scattering (by Tamura's formula), relaxations, force constants and T-matrix", "steps": ["The defect's spin and starting structure were taken from a separate search of ours in VASP, among several structures. By that search's energies in r²SCAN+rVV10, set against HSE06's band edges, this is its stable charge for Fermi levels from 0.46 to 0.96 eV above the valence-band top, in a gap of 1.76 eV.", "It was relaxed in r²SCAN in supercells of 64 and 216 sites, and from r²SCAN's structure in HSE06 and in PBEsol in 64, each at that method's own lattice constants. Since one k-point can distort a defect in the small supercell, r²SCAN relaxed it there with 4 symmetric ones, and the force that one alone then leaves was taken out of the other two methods' relaxations. Its distances and stretching constants are given for the large supercell in r²SCAN, and for the small one in the other two.", "In each of those, force constants were calculated for the guest and its first neighbours, and for any far-moved or spin-bearing atoms and their neighbours, by moves of ±0.02 Å, with symmetry used for equivalent atoms. In r²SCAN's small supercell that was done for the nearest 25 atoms, out to about the second neighbours, and every method takes the outer ones' part from there. HSE06 and PBEsol take the change from the small supercell to the large one from r²SCAN. Further out, to about 12 Å, the change in the force constants comes from the defect's strain and the pure crystal's third-order constants.", "Each phonon's rate of scattering is the T-matrix's, which holds to all orders for one defect in an endless crystal (after Mingo and others, 2010). It's averaged over the defect's orientations, multiplied by the concentration, and added to the phonon's other rates. A rate that is given for a frequency is a weighted mean over the phonons within about 12% of it, each scaled to it as the fourth power (or within about 20% and as the square, for the pure crystal's). So near a sharp resonance it can be far from the rate at that very frequency. Mass and bonds interfere, so their separate parts don't add up to the whole. A resonance here is a frequency at which one scattering channel's phase shift rises through an odd multiple of π/2, where that channel scatters as strongly as it can. It may be sharp or very broad, and is counted only if the shift goes on by at least 0.1π before it falls back. The shifts are found with the crystal's spectrum smoothed over about 0.2% of its highest frequency, so a resonance that needs a sharper feature of that spectrum, such as a flat band's edge, isn't counted. In 200 tests on coarser grids of frequencies and wavevectors, 96% gave the same result within 3%. In the others the lowest resonance moved by up to 60%, or was found on only one grid.", "The pure crystal was relaxed in each method, at 0 K and with no thermal expansion. HSE06's was relaxed in r²SCAN with the hybrid's change in the forces and stress added, as found in a supercell of 64 atoms.", "Its harmonic force constants come from moving each atom by ±0.02 Å, in r²SCAN in a supercell of 216 atoms. HSE06's and PBEsol's are those, plus the method's own difference from r²SCAN in 64 atoms. Each supercell has one k-point, away from Γ, and a cutoff of 420 eV. The dipoles' long-range part has VASP's Born charges in PBEsol, and the electronic permittivity in r²SCAN from our DFT code. It's multiplied by 1.05 in HSE06 and 0.91 in PBEsol, as fitted to their distant force constants.", "Its third- and fourth-order constants were fitted to the forces in small, randomly shaken supercells, in r²SCAN and in PBEsol. HSE06 has no fit of its own. It takes r²SCAN's, with the third order multiplied by 1.04, the ratio of the two methods' cubic forces in one shaken supercell.", "The conductivity is the lattice's alone, with three-phonon, four-phonon and natural isotope scattering, and is a mean over directions unless one is named. Relaxation times were summed over a mesh of 29,791 wavevectors, except in the three lowest branches, which our own script summed over 6,000 distinct ones that crowd towards Γ. There the three- and four-phonon rates are interpolated, with the three-phonon ones near Γ calculated on meshes two and four times as fine. For longer waves than were calculated, both are taken to fall as the square of the frequency. What the full solution of the Boltzmann equation adds to the relaxation times' result was taken from a mesh of 9,261 wavevectors, and the tunnelling between branches was added."], "known_error": "This method missed our pass mark against measurements at 300 K. For 11 impurities that give few free carriers, r²SCAN's added thermal resistivity is typically off by a factor of 1.6, either way, where the mark was 1.5. The worst three are off by 2.5 to 3, and the conductivity itself typically by 22%. Of 21 pairs of their samples that differ clearly, 15 are in the right order. A twelfth impurity gave no result. The change in the force constants is cut off beyond the nearest atoms, in every method alike. Against r²SCAN's own forces for a frozen sound wave, on ten dopants, that put the bonds' part of the scattering off by about 10% in the middle of the acoustic band, and by a typical factor of 1.5 (2.7 at worst) at the lowest frequencies tested, either way. Against published calculations of 12 defects, r²SCAN's added resistivity is within 40% for nine. For three shallow dopants it's about two to four times smaller than theirs, which we haven't explained."}, "results": {"r²SCAN": {"mean_conductivity_at_300_K_W_per_m_K": {"pure": 62.6, "1e17 per cm³": 61.9, "1e18 per cm³": 56.4, "1e19 per cm³": 34.1, "1e20 per cm³": 11.1, "1e21 per cm³": 2.95}, "defects_per_cm3_that_lower_it_by": {"a tenth": 1e+18, "half": 1.3e+19}, "with_1e20_defects_per_cm3": {"fall_at_300_K_percent": 82, "added_thermal_resistivity_at_300_K_m_K_per_kW": 74, "conductivity_at_300_K_with_part_of_the_scattering_W_per_m_K": {"the change of mass alone": 30.9, "the change of the bonds alone": 11.1}, "other_conductivities_W_per_m_K": {"at 200 K": {"pure": 104, "with_defects": 13.7}, "at 400 K": {"pure": 42.9, "with_defects": 9.52}, "at 600 K": {"pure": 25.1, "with_defects": 7.56}, "with boundaries that limit free paths to 20 nm, at 300 K": {"pure": 6.33, "with_defects": 3.28}, "with boundaries that limit free paths to 100 nm, at 300 K": {"pure": 17.9, "with_defects": 5.09}, "with boundaries that limit free paths to 1000 nm, at 300 K": {"pure": 42.6, "with_defects": 7.0}}, "below_which_half_of_the_heat_is_carried_by_relaxation_times_at_300_K": {"frequency_THz": {"pure": 1.9}, "free_path_nm": {"pure": 350}}, "mean_scattering_rates_of_phonons_at_300_K_per_ns": {"0.5 THz": {"by_the_defects": 1.2, "by_their_mass_alone": 0.062, "by_their_bonds_alone": 2.7, "in_the_pure_crystal": 1.5}, "1 THz": {"by_the_defects": 35, "by_their_mass_alone": 0.95, "by_their_bonds_alone": 22, "in_the_pure_crystal": 2.8}, "1.5 THz": {"by_the_defects": 130, "by_their_mass_alone": 5.3, "by_their_bonds_alone": 62, "in_the_pure_crystal": 8.6}, "2 THz": {"by_the_defects": 94, "by_their_mass_alone": 19, "by_their_bonds_alone": 79, "in_the_pure_crystal": 19}, "3 THz": {"by_the_defects": 100, "by_their_mass_alone": 78, "by_their_bonds_alone": 84, "in_the_pure_crystal": 14}}}, "lowest_resonance": {"frequency_THz": 3.2}, "the_guest's_neighbours": [{"to": "1 Al", "distance_Å": 1.6, "stretching_constant_eV_per_Å2": 10.8}, {"to": "2 Al", "distance_Å": 2.96, "stretching_constant_eV_per_Å2": -0.2}, {"to": "2 Sb", "distance_Å": 3.5, "stretching_constant_eV_per_Å2": 0.5}, {"to": "1 Al", "distance_Å": 3.5, "stretching_constant_eV_per_Å2": -0.2}], "Sb's_neighbours_in_the_pure_crystal": [{"to": "4 Al", "distance_Å": 2.68, "stretching_constant_eV_per_Å2": 5.0}], "principal_stiffnesses_against_moving_that_atom_alone_eV_per_Å2": {"H": [0.8, 0.8, 11.5], "Sb in the pure crystal": [9.1, 9.1, 9.1]}}, "PBEsol": {"mean_conductivity_at_300_K_W_per_m_K": {"pure": 40.7, "1e17 per cm³": 39.6, "1e18 per cm³": 33.6, "1e19 per cm³": 20.0, "1e20 per cm³": 6.85, "1e21 per cm³": 1.7}, "defects_per_cm3_that_lower_it_by": {"a tenth": 4.5e+17, "half": 9.5e+18}, "with_1e20_defects_per_cm3": {"fall_at_300_K_percent": 83, "added_thermal_resistivity_at_300_K_m_K_per_kW": 120, "conductivity_at_300_K_with_part_of_the_scattering_W_per_m_K": {"the change of mass alone": 25.6, "the change of the bonds alone": 7.73}, "other_conductivities_W_per_m_K": {"at 200 K": {"pure": 68.7, "with_defects": 8.3}, "at 400 K": {"pure": 28.0, "with_defects": 5.9}, "at 600 K": {"pure": 16.6, "with_defects": 4.67}, "with boundaries that limit free paths to 20 nm, at 300 K": {"pure": 5.02, "with_defects": 2.69}, "with boundaries that limit free paths to 100 nm, at 300 K": {"pure": 12.2, "with_defects": 3.84}, "with boundaries that limit free paths to 1000 nm, at 300 K": {"pure": 25.9, "with_defects": 4.67}}, "below_which_half_of_the_heat_is_carried_by_relaxation_times_at_300_K": {"frequency_THz": {"pure": 1.3}, "free_path_nm": {"pure": 400}}, "mean_scattering_rates_of_phonons_at_300_K_per_ns": {"0.5 THz": {"by_the_defects": 9.2, "by_their_mass_alone": 0.075, "by_their_bonds_alone": 220, "in_the_pure_crystal": 1.7}, "1 THz": {"by_the_defects": 200, "by_their_mass_alone": 1.2, "by_their_bonds_alone": 16, "in_the_pure_crystal": 3.1}, "1.5 THz": {"by_the_defects": 100, "by_their_mass_alone": 8.9, "by_their_bonds_alone": 81, "in_the_pure_crystal": 17}, "2 THz": {"by_the_defects": 110, "by_their_mass_alone": 34, "by_their_bonds_alone": 98, "in_the_pure_crystal": 35}, "3 THz": {"by_the_defects": 180, "by_their_mass_alone": 160, "by_their_bonds_alone": 140, "in_the_pure_crystal": 35}}}, "lowest_resonance": {"frequency_THz": 0.85}, "the_guest's_neighbours": [{"to": "1 Al", "distance_Å": 1.63, "stretching_constant_eV_per_Å2": 9.6}, {"to": "2 Al", "distance_Å": 2.86, "stretching_constant_eV_per_Å2": -0.3}, {"to": "1 Al", "distance_Å": 3.5, "stretching_constant_eV_per_Å2": -0.2}, {"to": "2 Sb", "distance_Å": 3.53, "stretching_constant_eV_per_Å2": 0.4}], "Sb's_neighbours_in_the_pure_crystal": [{"to": "4 Al", "distance_Å": 2.67, "stretching_constant_eV_per_Å2": 5.0}], "principal_stiffnesses_against_moving_that_atom_alone_eV_per_Å2": {"H": [0.6, 0.7, 10.2], "Sb in the pure crystal": [8.7, 8.7, 8.7]}}}, "structure": {"host": {"cell_in_Å": {"r²SCAN": {"a": 6.184}, "PBEsol": {"a": 6.169}}, "sites_in_r²SCAN": [["Al", "4a", 0.0, 0.0, 0.0], ["Sb", "4c", 0.25, 0.25, 0.25]], "starting_structure": "a measured one from the Crystallography Open Database"}, "the_guest's_place_in_r²SCAN_as_fractions_of_the_cell": [0.16, 0.16, 0.111], "nearby_atoms_in_r²SCAN_in_Å_from_the_guest_with_x_along_a_and_y_in_the_plane_of_a_and_b": [["H", 0.0, 0.0, 0.0], ["Al", -0.98, -0.98, -0.8], ["Al", 1.61, -0.43, 2.45], ["Al", -0.43, 1.61, 2.45], ["Al", 2.38, 2.38, -0.98], ["Sb", -2.58, 0.53, -2.3], ["Sb", 0.53, -2.58, -2.3], ["Sb", -2.51, -2.51, 0.81], ["Sb", 3.36, -2.25, 0.96], ["Sb", -2.25, 3.36, 0.96], ["Sb", 0.5, 3.67, -2.28], ["Sb", 3.67, 0.5, -2.28], ["Al", -1.02, 2.06, -3.83], ["Al", 2.06, -1.02, -3.83], ["Al", 2.09, -3.99, -0.66], ["Al", -3.99, 2.09, -0.66], ["Sb", 0.53, -2.46, 3.93], ["Sb", -2.46, 0.53, 3.93]]}, "notes": {"on all the methods": ["These values are for this defect alone, spread at random, with no clusters or precipitates. The higher concentrations may be far more than the crystal can dissolve.", "In r²SCAN the guest has moved 1.2 Å off the site of the Sb that it replaces, so it isn't a plain substitution, and is more like an interstitial beside a vacancy.", "Spin–orbit coupling is left out.", "In r²SCAN, the added resistivity at 1e20 per cm³ changes by 1.9% without the finest mesh of wavevectors, by relaxation times, and by 0.99% if the second neighbours' own force constants come from the strain alone.", "The pure crystal's own force constants and scattering rates were calculated once beforehand, in 218 core-hours, which the runs below leave out."], "on r²SCAN": ["The guest is held so loosely that it would move by 0.28 Å (root mean square) along its softest direction at 300 K, against 0.10 Å in the pure crystal. Harmonic force constants describe that poorly, so these values are rough.", "Left free, it lost some of the symmetry of r²SCAN's structure in the small supercell, but gained only 1 meV by that. The single k-point lacks that symmetry too and is the likely cause, so it was relaxed again with the symmetry held, and that is the structure used."], "on HSE06": ["The guest is held so loosely that it would move by 0.30 Å (root mean square) along its softest direction at 300 K, against 0.10 Å in the pure crystal. Harmonic force constants describe that poorly, so these values are rough."], "on PBEsol": ["The guest is held so loosely that it would move by 0.43 Å (root mean square) along its softest direction at 300 K, against 0.11 Å in the pure crystal. Harmonic force constants describe that poorly, so these values are rough."]}, "run_times": ["r²SCAN relaxation in VASP, 6 runs (64 to 216 atoms): 1,035 to 2,179 s each on 32 vCPUs (AMD EPYC, Intel Xeon).", "r²SCAN relaxation in VASP (64 atoms): 75 s on 16 vCPUs (Intel Xeon).", "r²SCAN force constants in VASP, 2 runs (64 atoms): 1,472 to 3,052 s each on 16 vCPUs (Intel Xeon).", "the change in the force constants, and the supercell's stability, 4 runs: 1 to 2 s each on 4 vCPUs (AMD EPYC, Intel Xeon).", "r²SCAN force constants in VASP, 12 runs (216 atoms): 1,451 to 4,489 s each on 32 vCPUs (AMD EPYC).", "the T-matrix, and the Boltzmann equation in phono3py, 3 runs: 349 to 460 s each on 16 vCPUs (AMD EPYC, Intel Xeon).", "the scattering's phase shifts, for any resonances, 3 runs: 76 to 78 s each on 16 vCPUs (Intel Xeon).", "HSE06 relaxation in VASP (64 atoms): 1,478 s on 16 vCPUs (Intel Xeon).", "HSE06 force constants in VASP, 4 runs (64 atoms): 1,491 to 2,172 s each on 16 vCPUs (AMD EPYC, Intel Xeon).", "PBEsol relaxation in VASP (64 atoms): 121 s on 16 vCPUs (AMD EPYC).", "PBEsol force constants in VASP (64 atoms): 939 s on 16 vCPUs (Intel Xeon)."]}